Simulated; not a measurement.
{"material": "amorphous Ge₀.₉Dy₀.₁O₁.₉₅ on 4H-SiC", "family": "amorphous insulators on GaN and silicon carbide", "design": {"channel": "4H-SiC", "host": "Ge", "guest": "Dy", "share": 0.1, "nitrogen": 0}, "what": "one periodic stack of amorphous Ge₀.₉Dy₀.₁O₁.₉₅ and 4H-SiC(0001), with two interfaces", "formula": "Dy4C120Ge32H24O82Si120", "method": "Quenched from the melt with the learned potential PET-MAD, and partly relaxed in r²SCAN (our DFT code) with the channel's inner planes held. The barriers use this stack's line-up, HSE06 edges for the channel, and dielectric-dependent PBE0 edges for the vibrating glass. The channel is two mirrored halves, whose backs are capped with hydrogen and face each other across a gap.", "check_against_measurements": {"summary": "Barriers for holes were compared with 18 photoemission values from three groups, mostly of simple oxides on GaN. A change of insulator within one group's values was 0.63 eV off, against 1.03 eV for predicting no change, but among the metal oxides alone it was hardly better than predicting no change. Barriers for electrons failed the same check (1.6 eV off, no better than no change), and oxynitrides, the interface's own dipole and the other properties are unchecked.", "properties": {"barrier for holes": {"bar": "missed, with an error in a change of 0.63 eV, where 0.5 was allowed and predicting no change gives 1.03", "least_change_taken_as_resolved": "0.65 eV"}}, "failed": {"barrier for electrons": "an error in a change of 1.63 eV, against a bar of 0.50 and 1.60 for predicting no change"}}, "known_limit": "Against 12 measured cases on GaN and SiC, ten of this method's conduction edges were within about 0.8 eV, as often high as low. MgO's was about 3 eV too low, and that of an oxide of Al and Ti 1.5 eV too high. So a change in the barrier for electrons between insulators was no better than predicting none. Where our DFT code holds a lanthanide's 4f shell in the core, it uses pslibrary's PAW files with an added f projector. That projector was set by agreement with VASP, so a repeat in VASP isn't wholly independent.", "caveats": ["The learned potential treated Dy as Y. DFT has Dy with its 4f shell in the core, so the edges leave out any 4f levels.", "By our own rule, a cell is partly crystallised if its cations' strongest Bragg peak is over half a perfect crystal's. Glassy ones have 0.15 to 0.4 of it, and some lie between.", "The hybrid's gaps of these glasses can miss those of real films by about 2 eV either way. Silica's is 9.9 eV against a measured 8.9 (Afanas'ev and Stesmans, 2000), and MgO's barriers on GaN are 2.3 eV for holes and 0.1 for electrons, against a measured 1.2 and 2.8 (Supardan and colleagues, 2019)."], "quench_ps": 13.8, "partly_crystallised": false, "strongest_bragg_peak_of_the_cations": 0.205, "barriers_ev": {"electrons": 1.025, "holes": 2.061}, "r2scan_gap_at_one_k_point_ev": 0.022, "largest_force_left_ev_angstrom": 0.104, "structure_from_learned_potential": {"lattice_angstrom": [[9.228, 5.328, 0.0], [-9.228, 5.328, 0.0], [0.0, 0.0, 47.815]], "sites_fractional": [["Si", 0.9987, 0.5005, 0.5734], ["Si", 0.1699, 0.8408, 0.5722], ["Si", 0.0032, 0.0044, 0.5736], ["Si", 0.1706, 0.3414, 0.576], ["Si", 0.334, 0.6742, 0.5744], ["Si", 0.3439, 0.1732, 0.574], ["Si", 0.5052, 0.5075, 0.5726], ["Si", 0.6714, 0.8371, 0.5737], ["Si", 0.5032, 0.0032, 0.5718], ["Si", 0.6682, 0.3392, 0.571], ["Si", 0.8384, 0.6768, 0.5737], ["Si", 0.8358, 0.171, 0.5723], ["C", 0.1662, 0.6691, 0.5605], ["C", 0.3376, 0.0049, 0.559], ["C", 0.1729, 0.1728, 0.5621], ["C", 0.3364, 0.5074, 0.5611], ["C", 0.503, 0.8355, 0.5604], ["C", 0.503, 0.3397, 0.5591], ["C", 0.6712, 0.6723, 0.5594], ["C", 0.8358, 0.0042, 0.5599], ["C", 0.6682, 0.1706, 0.5591], ["C", 0.836, 0.507, 0.5601], ["C", 0.0038, 0.839, 0.5594], ["C", 0.0031, 0.337, 0.5598], ["Si", 0.1663, 0.6665, 0.5208], ["Si", 0.3338, 0.001, 0.5202], ["Si", 0.1677, 0.1679, 0.5217], ["Si", 0.3334, 0.5015, 0.5213], ["Si", 0.5004, 0.8329, 0.5208], ["Si", 0.5, 0.3342, 0.5202], ["Si", 0.6675, 0.6677, 0.5205], ["Si", 0.8337, 0.0005, 0.5207], ["Si", 0.6667, 0.167, 0.5201], ["Si", 0.834, 0.5017, 0.5206], ["Si", 0.0005, 0.8342, 0.5205], ["Si", 0.001, 0.3339, 0.5208], ["C", 0.1667, 0.5, 0.5074], ["C", 0.3333, 0.8333, 0.5074], ["C", 0.1667, 1.0, 0.5074], ["C", 0.3333, 0.3333, 0.5074], ["C", 0.5, 0.6667, 0.5074], ["C", 0.5, 0.1667, 0.5074], ["C", 0.6667, 0.5, 0.5074], ["C", 0.8333, 0.8333, 0.5074], ["C", 0.6667, 1.0, 0.5074], ["C", 0.8333, 0.3333, 0.5074], ["C", 0.0, 0.6667, 0.5074], ["C", 0.0, 0.1667, 0.5074], ["Si", 0.1667, 0.5, 0.4678], ["Si", 0.3333, 0.8333, 0.4678], ["Si", 0.1667, 1.0, 0.4678], ["Si", 0.3333, 0.3333, 0.4678], ["Si", 0.5, 0.6667, 0.4678], ["Si", 0.5, 0.1667, 0.4678], ["Si", 0.6667, 0.5, 0.4678], ["Si", 0.8333, 0.8333, 0.4678], ["Si", 0.6667, 1.0, 0.4678], ["Si", 0.8333, 0.3333, 0.4678], ["Si", 0.0, 0.6667, 0.4678], ["Si", 0.0, 0.1667, 0.4678], ["C", 0.1667, 0.6667, 0.4546], ["C", 0.3333, 0.0, 0.4546], ["C", 0.1667, 0.1667, 0.4546], ["C", 0.3333, 0.5, 0.4546], ["C", 0.5, 0.8333, 0.4546], ["C", 0.5, 0.3333, 0.4546], ["C", 0.6667, 0.6667, 0.4546], ["C", 0.8333, 0.0, 0.4546], ["C", 0.6667, 0.1667, 0.4546], ["C", 0.8333, 0.5, 0.4546], ["C", 0.0, 0.8333, 0.4546], ["C", 0.0, 0.3333, 0.4546], ["Si", 0.1667, 0.6667, 0.4151], ["Si", 0.3333, 0.0, 0.4151], ["Si", 0.1667, 0.1667, 0.4151], ["Si", 0.3333, 0.5, 0.4151], ["Si", 0.5, 0.8333, 0.4151], ["Si", 0.5, 0.3333, 0.4151], ["Si", 0.6667, 0.6667, 0.4151], ["Si", 0.8333, 0.0, 0.4151], ["Si", 0.6667, 0.1667, 0.4151], ["Si", 0.8333, 0.5, 0.4151], ["Si", 0.0, 0.8333, 0.4151], ["Si", 0.0, 0.3333, 0.4151], ["C", 1.0, 0.5, 0.4021], ["C", 0.1667, 0.8333, 0.4021], ["C", 0.0, 0.0, 0.4021], ["C", 0.1667, 0.3333, 0.4021], ["C", 0.3333, 0.6667, 0.4021], ["C", 0.3333, 0.1667, 0.4021], ["C", 0.5, 0.5, 0.4021], ["C", 0.6667, 0.8333, 0.4021], ["C", 0.5, 1.0, 0.4021], ["C", 0.6667, 0.3333, 0.4021], ["C", 0.8333, 0.6667, 0.4021], ["C", 0.8333, 0.1667, 0.4021], ["Si", 1.0, 0.5, 0.3625], ["Si", 0.1667, 0.8333, 0.3625], ["Si", 0.0, 0.0, 0.3625], ["Si", 0.1667, 0.3333, 0.3625], ["Si", 0.3333, 0.6667, 0.3625], ["Si", 0.3333, 0.1667, 0.3625], ["Si", 0.5, 0.5, 0.3625], ["Si", 0.6667, 0.8333, 0.3625], ["Si", 0.5, 1.0, 0.3625], ["Si", 0.6667, 0.3333, 0.3625], ["Si", 0.8333, 0.6667, 0.3625], ["Si", 0.8333, 0.1667, 0.3625], ["C", 0.1667, 0.6667, 0.3493], ["C", 0.3333, 0.0, 0.3493], ["C", 0.1667, 0.1667, 0.3493], ["C", 0.3333, 0.5, 0.3493], ["C", 0.5, 0.8333, 0.3493], ["C", 0.5, 0.3333, 0.3493], ["C", 0.6667, 0.6667, 0.3493], ["C", 0.8333, 0.0, 0.3493], ["C", 0.6667, 0.1667, 0.3493], ["C", 0.8333, 0.5, 0.3493], ["C", 0.0, 0.8333, 0.3493], ["C", 0.0, 0.3333, 0.3493], ["H", 0.1667, 0.6667, 0.3269], ["H", 0.3333, 0.0, 0.3269], ["H", 0.1667, 0.1667, 0.3269], ["H", 0.3333, 0.5, 0.3269], ["H", 0.5, 0.8333, 0.3269], ["H", 0.5, 0.3333, 0.3269], ["H", 0.6667, 0.6667, 0.3269], ["H", 0.8333, 0.0, 0.3269], ["H", 0.6667, 0.1667, 0.3269], ["H", 0.8333, 0.5, 0.3269], ["H", 0.0, 0.8333, 0.3269], ["H", 0.0, 0.3333, 0.3269], ["Si", 0.9986, 0.4982, 1.0], ["Si", 0.1641, 0.8325, 0.0012], ["Si", 0.994, 0.0004, 1.0], ["Si", 0.1602, 0.3354, 0.9995], ["Si", 0.3309, 0.6667, 0.0001], ["Si", 0.328, 0.1719, 0.9983], ["Si", 0.4975, 0.4993, 0.0001], ["Si", 0.6645, 0.828, 0.9993], ["Si", 0.4954, 0.0022, 0.9989], ["Si", 0.6657, 0.3304, 0.9968], ["Si", 0.8358, 0.6661, 0.0005], ["Si", 0.8325, 0.1675, 0.0], ["C", 0.1652, 0.6666, 0.0138], ["C", 0.3306, 0.0036, 0.0125], ["C", 0.1627, 0.1684, 0.0127], ["C", 0.3309, 0.5, 0.0132], ["C", 0.499, 0.8349, 0.0122], ["C", 0.4981, 0.3325, 0.012], ["C", 0.6662, 0.6644, 0.0134], ["C", 0.8275, 0.9968, 0.0133], ["C", 0.6627, 0.1643, 0.0127], ["C", 0.8314, 0.4977, 0.0128], ["C", 0.9992, 0.8352, 0.0136], ["C", 0.9972, 0.3334, 0.0144], ["Si", 0.1663, 0.6662, 0.0527], ["Si", 0.3334, 0.0014, 0.0522], ["Si", 0.1662, 0.1672, 0.0522], ["Si", 0.3326, 0.4998, 0.0524], ["Si", 0.5004, 0.8343, 0.052], ["Si", 0.5, 0.3329, 0.0517], ["Si", 0.6667, 0.6661, 0.0525], ["Si", 0.832, 0.9993, 0.0524], ["Si", 0.6658, 0.1663, 0.0519], ["Si", 0.8325, 0.4988, 0.0521], ["Si", 0.9998, 0.8337, 0.0527], ["Si", 0.9996, 0.3334, 0.0528], ["C", 0.1667, 0.5, 0.0657], ["C", 0.3333, 0.8333, 0.0657], ["C", 0.1667, 1.0, 0.0657], ["C", 0.3333, 0.3333, 0.0657], ["C", 0.5, 0.6667, 0.0657], ["C", 0.5, 0.1667, 0.0657], ["C", 0.6667, 0.5, 0.0657], ["C", 0.8333, 0.8333, 0.0657], ["C", 0.6667, 1.0, 0.0657], ["C", 0.8333, 0.3333, 0.0657], ["C", 0.0, 0.6667, 0.0657], ["C", 0.0, 0.1667, 0.0657], ["Si", 0.1667, 0.5, 0.1053], ["Si", 0.3333, 0.8333, 0.1053], ["Si", 0.1667, 1.0, 0.1053], ["Si", 0.3333, 0.3333, 0.1053], ["Si", 0.5, 0.6667, 0.1053], ["Si", 0.5, 0.1667, 0.1053], ["Si", 0.6667, 0.5, 0.1053], ["Si", 0.8333, 0.8333, 0.1053], ["Si", 0.6667, 1.0, 0.1053], ["Si", 0.8333, 0.3333, 0.1053], ["Si", 0.0, 0.6667, 0.1053], ["Si", 0.0, 0.1667, 0.1053], ["C", 0.1667, 0.6667, 0.1185], ["C", 0.3333, 0.0, 0.1185], ["C", 0.1667, 0.1667, 0.1185], ["C", 0.3333, 0.5, 0.1185], ["C", 0.5, 0.8333, 0.1185], ["C", 0.5, 0.3333, 0.1185], ["C", 0.6667, 0.6667, 0.1185], ["C", 0.8333, 0.0, 0.1185], ["C", 0.6667, 0.1667, 0.1185], ["C", 0.8333, 0.5, 0.1185], ["C", 0.0, 0.8333, 0.1185], ["C", 0.0, 0.3333, 0.1185], ["Si", 0.1667, 0.6667, 0.158], ["Si", 0.3333, 0.0, 0.158], ["Si", 0.1667, 0.1667, 0.158], ["Si", 0.3333, 0.5, 0.158], ["Si", 0.5, 0.8333, 0.158], ["Si", 0.5, 0.3333, 0.158], ["Si", 0.6667, 0.6667, 0.158], ["Si", 0.8333, 0.0, 0.158], ["Si", 0.6667, 0.1667, 0.158], ["Si", 0.8333, 0.5, 0.158], ["Si", 0.0, 0.8333, 0.158], ["Si", 0.0, 0.3333, 0.158], ["C", 1.0, 0.5, 0.171], ["C", 0.1667, 0.8333, 0.171], ["C", 0.0, 0.0, 0.171], ["C", 0.1667, 0.3333, 0.171], ["C", 0.3333, 0.6667, 0.171], ["C", 0.3333, 0.1667, 0.171], ["C", 0.5, 0.5, 0.171], ["C", 0.6667, 0.8333, 0.171], ["C", 0.5, 1.0, 0.171], ["C", 0.6667, 0.3333, 0.171], ["C", 0.8333, 0.6667, 0.171], ["C", 0.8333, 0.1667, 0.171], ["Si", 1.0, 0.5, 0.2106], ["Si", 0.1667, 0.8333, 0.2106], ["Si", 0.0, 0.0, 0.2106], ["Si", 0.1667, 0.3333, 0.2106], ["Si", 0.3333, 0.6667, 0.2106], ["Si", 0.3333, 0.1667, 0.2106], ["Si", 0.5, 0.5, 0.2106], ["Si", 0.6667, 0.8333, 0.2106], ["Si", 0.5, 1.0, 0.2106], ["Si", 0.6667, 0.3333, 0.2106], ["Si", 0.8333, 0.6667, 0.2106], ["Si", 0.8333, 0.1667, 0.2106], ["C", 0.1667, 0.6667, 0.2238], ["C", 0.3333, 0.0, 0.2238], ["C", 0.1667, 0.1667, 0.2238], ["C", 0.3333, 0.5, 0.2238], ["C", 0.5, 0.8333, 0.2238], ["C", 0.5, 0.3333, 0.2238], ["C", 0.6667, 0.6667, 0.2238], ["C", 0.8333, 0.0, 0.2238], ["C", 0.6667, 0.1667, 0.2238], ["C", 0.8333, 0.5, 0.2238], ["C", 0.0, 0.8333, 0.2238], ["C", 0.0, 0.3333, 0.2238], ["H", 0.1667, 0.6667, 0.2462], ["H", 0.3333, 0.0, 0.2462], ["H", 0.1667, 0.1667, 0.2462], ["H", 0.3333, 0.5, 0.2462], ["H", 0.5, 0.8333, 0.2462], ["H", 0.5, 0.3333, 0.2462], ["H", 0.6667, 0.6667, 0.2462], ["H", 0.8333, 0.0, 0.2462], ["H", 0.6667, 0.1667, 0.2462], ["H", 0.8333, 0.5, 0.2462], ["H", 0.0, 0.8333, 0.2462], ["H", 0.0, 0.3333, 0.2462], ["O", 0.7842, 0.0991, 0.7384], ["Ge", 0.1649, 0.3834, 0.7048], ["Ge", 0.8682, 0.8602, 0.7203], ["Ge", 0.9138, 0.0172, 0.9335], ["O", 0.1813, 0.8807, 0.8241], ["O", 0.4732, 0.7144, 0.7448], ["O", 0.9572, 0.6327, 0.9121], ["O", 0.8993, 0.8845, 0.7557], ["O", 0.6758, 0.2393, 0.649], ["O", 0.6862, 0.6026, 0.9218], ["Ge", 0.8357, 0.8455, 0.6254], ["Ge", 0.3259, 0.6611, 0.9298], ["Ge", 0.3473, 0.1688, 0.8707], ["O", 0.3672, 0.0131, 0.8714], ["O", 0.6689, 0.2365, 0.7039], ["O", 0.9524, 0.9472, 0.8115], ["O", 0.3859, 0.79, 0.8361], ["O", 0.2669, 0.9283, 0.7091], ["O", 0.6818, 0.8344, 0.6079], ["Dy", 0.4575, 0.7044, 0.7003], ["O", 0.2907, 0.7781, 0.7821], ["O", 0.3372, 0.8216, 0.9186], ["O", 0.4503, 0.0695, 0.8104], ["O", 0.4803, 0.6668, 0.9175], ["O", 0.8528, 0.6711, 0.9671], ["Ge", 0.5096, 0.6341, 0.7719], ["O", 0.9777, 0.0377, 0.7085], ["O", 0.1445, 0.0052, 0.6624], ["O", 0.5048, 0.0628, 0.7467], ["O", 0.3385, 0.6774, 0.9665], ["O", 0.8269, 0.1766, 0.6062], ["Ge", 0.3471, 0.0587, 0.7358], ["O", 0.3239, 0.6975, 0.609], ["O", 0.4909, 0.5024, 0.9661], ["O", 0.5184, 0.5119, 0.606], ["Ge", 0.868, 0.7019, 0.9314], ["O", 0.9854, 0.9993, 0.9666], ["O", 0.8386, 0.5163, 0.8573], ["Ge", 0.9727, 0.6651, 0.8763], ["O", 0.8466, 0.6993, 0.6077], ["O", 0.9134, 0.3157, 0.9183], ["O", 0.6742, 0.3389, 0.6055], ["O", 0.4036, 0.0425, 0.6499], ["O", 0.3574, 0.261, 0.9016], ["O", 0.8476, 0.1783, 0.967], ["Ge", 0.0315, 0.0707, 0.6736], ["Ge", 0.2852, 0.8509, 0.8535], ["Dy", 0.9043, 0.4819, 0.8048], ["O", 0.6312, 0.4699, 0.7077], ["O", 0.664, 0.7431, 0.7925], ["Dy", 0.1811, 0.5042, 0.643], ["O", 0.4963, 0.3017, 0.8504], ["O", 0.1061, 0.3119, 0.7389], ["O", 0.4927, 0.3548, 0.6536], ["O", 0.9504, 0.3609, 0.708], ["O", 0.1539, 0.3452, 0.9657], ["O", 0.6932, 0.7457, 0.7061], ["Ge", 0.3029, 0.9385, 0.7923], ["O", 0.148, 0.7008, 0.8701], ["Ge", 0.5326, 0.2659, 0.807], ["O", 0.8688, 0.9514, 0.656], ["Ge", 0.6813, 0.3384, 0.8615], ["Ge", 0.6287, 0.0723, 0.7203], ["O", 0.3608, 0.4561, 0.7099], ["Ge", 0.5832, 0.6477, 0.943], ["O", 0.1846, 0.8558, 0.6061], ["O", 0.1751, 0.3635, 0.609], ["O", 0.18, 0.5055, 0.9192], ["O", 0.8939, 0.3663, 0.7685], ["O", 0.1655, 0.8279, 0.9671], ["O", 0.085, 0.1658, 0.9221], ["Ge", 0.8185, 0.3524, 0.6831], ["Ge", 0.255, 0.94, 0.6735], ["O", 0.6661, 0.3155, 0.9639], ["Ge", 0.9259, 0.2807, 0.742], ["Ge", 0.0436, 0.3885, 0.943], ["Ge", 0.3359, 0.8689, 0.6239], ["O", 0.5164, 0.4772, 0.7609], ["O", 0.4764, 0.0035, 0.9637], ["Ge", 0.8257, 0.3194, 0.6245], ["O", 0.9307, 0.7539, 0.7031], ["O", 0.3668, 0.2191, 0.7237], ["Ge", 0.7625, 0.6195, 0.6884], ["O", 0.9798, 0.4831, 0.6078], ["O", 0.8877, 0.665, 0.7943], ["O", 0.1845, 0.115, 0.8514], ["O", 0.9299, 0.8736, 0.9186], ["O", 0.7063, 0.6592, 0.6538], ["O", 0.7047, 0.296, 0.8264], ["O", 0.2485, 0.7844, 0.6563], ["Ge", 0.3085, 0.9207, 0.9439], ["O", 0.2377, 0.0039, 0.7661], ["O", 0.9635, 0.8153, 0.8633], ["Ge", 0.5282, 0.5261, 0.6422], ["Ge", 0.2868, 0.6583, 0.8089], ["O", 0.1129, 0.5443, 0.8187], ["Ge", 0.0601, 0.9441, 0.8378], ["Ge", 0.5113, 0.2252, 0.6343], ["O", 0.6459, 0.2466, 0.8915], ["Ge", 0.8461, 0.7975, 0.788], ["O", 0.8377, 0.5177, 0.673], ["O", 0.5491, 0.9333, 0.6971], ["O", 0.6632, 0.8045, 0.9652], ["O", 0.2084, 0.5486, 0.6892], ["O", 0.0119, 0.5012, 0.9664], ["O", 0.7595, 0.0073, 0.9219], ["Dy", 0.7032, 0.1781, 0.9316], ["O", 0.1251, 0.2635, 0.6744], ["O", 0.4985, 0.9949, 0.6061], ["O", 0.9888, 0.991, 0.6071], ["O", 0.3747, 0.5687, 0.7981], ["Ge", 0.2425, 0.1626, 0.9302], ["O", 0.9359, 0.3522, 0.6547], ["O", 0.2399, 0.0008, 0.9221], ["Ge", 0.4739, 0.4072, 0.727], ["O", 0.4168, 0.5848, 0.6551], ["O", 0.3768, 0.1816, 0.6073], ["O", 0.3209, 0.1827, 0.964]]}, "structure_after_r2scan": {"lattice_angstrom": [[9.228, 5.328, 0.0], [-9.228, 5.328, 0.0], [0.0, 0.0, 47.815]], "sites_fractional": [["Si", 0.997, 0.4966, 0.5742], ["Si", 0.1684, 0.8364, 0.5724], ["Si", 0.0039, 0.0041, 0.573], ["Si", 0.1698, 0.3391, 0.5761], ["Si", 0.3334, 0.6698, 0.5743], ["Si", 0.3421, 0.1682, 0.5741], ["Si", 0.5038, 0.5026, 0.5738], ["Si", 0.6696, 0.8348, 0.5733], ["Si", 0.5012, 1.0, 0.572], ["Si", 0.6674, 0.3357, 0.5719], ["Si", 0.8364, 0.6737, 0.5742], ["Si", 0.8344, 0.1669, 0.5719], ["C", 0.1644, 0.6647, 0.5607], ["C", 0.335, 0.0004, 0.559], ["C", 0.1724, 0.1708, 0.5619], ["C", 0.3358, 0.5037, 0.5613], ["C", 0.5013, 0.8328, 0.5603], ["C", 0.5016, 0.3357, 0.5596], ["C", 0.6683, 0.668, 0.5599], ["C", 0.8348, 0.0009, 0.5594], ["C", 0.6662, 0.1673, 0.5593], ["C", 0.8344, 0.5041, 0.5607], ["C", 0.0023, 0.836, 0.5597], ["C", 0.0013, 0.3337, 0.5598], ["Si", 0.1661, 0.6658, 0.521], ["Si", 0.3338, 0.0007, 0.5203], ["Si", 0.1683, 0.1681, 0.5216], ["Si", 0.334, 0.5011, 0.5214], ["Si", 0.5004, 0.8329, 0.5207], ["Si", 0.5003, 0.3339, 0.5206], ["Si", 0.6672, 0.6671, 0.5208], ["Si", 0.8338, 0.0003, 0.5205], ["Si", 0.6664, 0.1667, 0.5203], ["Si", 0.8341, 0.5016, 0.5209], ["Si", 0.0006, 0.8339, 0.5206], ["Si", 0.0012, 0.334, 0.5208], ["C", 0.1667, 0.5, 0.5074], ["C", 0.3333, 0.8333, 0.5074], ["C", 0.1667, 1.0, 0.5074], ["C", 0.3333, 0.3333, 0.5074], ["C", 0.5, 0.6667, 0.5074], ["C", 0.5, 0.1667, 0.5074], ["C", 0.6667, 0.5, 0.5074], ["C", 0.8333, 0.8333, 0.5074], ["C", 0.6667, 1.0, 0.5074], ["C", 0.8333, 0.3333, 0.5074], ["C", 0.0, 0.6667, 0.5074], ["C", 0.0, 0.1667, 0.5074], ["Si", 0.1667, 0.5, 0.4678], ["Si", 0.3333, 0.8333, 0.4678], ["Si", 0.1667, 1.0, 0.4678], ["Si", 0.3333, 0.3333, 0.4678], ["Si", 0.5, 0.6667, 0.4678], ["Si", 0.5, 0.1667, 0.4678], ["Si", 0.6667, 0.5, 0.4678], ["Si", 0.8333, 0.8333, 0.4678], ["Si", 0.6667, 1.0, 0.4678], ["Si", 0.8333, 0.3333, 0.4678], ["Si", 0.0, 0.6667, 0.4678], ["Si", 0.0, 0.1667, 0.4678], ["C", 0.1667, 0.6667, 0.4546], ["C", 0.3333, 0.0, 0.4546], ["C", 0.1667, 0.1667, 0.4546], ["C", 0.3333, 0.5, 0.4546], ["C", 0.5, 0.8333, 0.4546], ["C", 0.5, 0.3333, 0.4546], ["C", 0.6667, 0.6667, 0.4546], ["C", 0.8333, 0.0, 0.4546], ["C", 0.6667, 0.1667, 0.4546], ["C", 0.8333, 0.5, 0.4546], ["C", 0.0, 0.8333, 0.4546], ["C", 0.0, 0.3333, 0.4546], ["Si", 0.1667, 0.6667, 0.4151], ["Si", 0.3333, 0.0, 0.4151], ["Si", 0.1667, 0.1667, 0.4151], ["Si", 0.3333, 0.5, 0.4151], ["Si", 0.5, 0.8333, 0.4151], ["Si", 0.5, 0.3333, 0.4151], ["Si", 0.6667, 0.6667, 0.4151], ["Si", 0.8333, 0.0, 0.4151], ["Si", 0.6667, 0.1667, 0.4151], ["Si", 0.8333, 0.5, 0.4151], ["Si", 0.0, 0.8333, 0.4151], ["Si", 0.0, 0.3333, 0.4151], ["C", 1.0, 0.5, 0.4021], ["C", 0.1667, 0.8333, 0.4021], ["C", 0.0, 0.0, 0.4021], ["C", 0.1667, 0.3333, 0.4021], ["C", 0.3333, 0.6667, 0.4021], ["C", 0.3333, 0.1667, 0.4021], ["C", 0.5, 0.5, 0.4021], ["C", 0.6667, 0.8333, 0.4021], ["C", 0.5, 1.0, 0.4021], ["C", 0.6667, 0.3333, 0.4021], ["C", 0.8333, 0.6667, 0.4021], ["C", 0.8333, 0.1667, 0.4021], ["Si", 1.0, 0.5, 0.3625], ["Si", 0.1667, 0.8333, 0.3625], ["Si", 0.0, 0.0, 0.3625], ["Si", 0.1667, 0.3333, 0.3625], ["Si", 0.3333, 0.6667, 0.3625], ["Si", 0.3333, 0.1667, 0.3625], ["Si", 0.5, 0.5, 0.3625], ["Si", 0.6667, 0.8333, 0.3625], ["Si", 0.5, 1.0, 0.3625], ["Si", 0.6667, 0.3333, 0.3625], ["Si", 0.8333, 0.6667, 0.3625], ["Si", 0.8333, 0.1667, 0.3625], ["C", 0.1667, 0.6667, 0.3493], ["C", 0.3333, 0.0, 0.3493], ["C", 0.1667, 0.1667, 0.3493], ["C", 0.3333, 0.5, 0.3493], ["C", 0.5, 0.8333, 0.3493], ["C", 0.5, 0.3333, 0.3493], ["C", 0.6667, 0.6667, 0.3493], ["C", 0.8333, 0.0, 0.3493], ["C", 0.6667, 0.1667, 0.3493], ["C", 0.8333, 0.5, 0.3493], ["C", 0.0, 0.8333, 0.3493], ["C", 0.0, 0.3333, 0.3493], ["H", 0.1667, 0.6667, 0.3269], ["H", 0.3333, 0.0, 0.3269], ["H", 0.1667, 0.1667, 0.3269], ["H", 0.3333, 0.5, 0.3269], ["H", 0.5, 0.8333, 0.3269], ["H", 0.5, 0.3333, 0.3269], ["H", 0.6667, 0.6667, 0.3269], ["H", 0.8333, 0.0, 0.3269], ["H", 0.6667, 0.1667, 0.3269], ["H", 0.8333, 0.5, 0.3269], ["H", 0.0, 0.8333, 0.3269], ["H", 0.0, 0.3333, 0.3269], ["Si", 0.9995, 0.4977, 0.0001], ["Si", 0.1643, 0.8314, 0.001], ["Si", 0.9956, 0.9994, 0.0], ["Si", 0.1612, 0.3335, 0.9998], ["Si", 0.3311, 0.6647, 0.0004], ["Si", 0.3296, 0.1712, 0.998], ["Si", 0.4998, 0.4994, 0.9998], ["Si", 0.6649, 0.8278, 0.9995], ["Si", 0.4957, 0.9988, 0.9993], ["Si", 0.6674, 0.3288, 0.9966], ["Si", 0.8359, 0.665, 0.0003], ["Si", 0.8342, 0.1676, 0.0004], ["C", 0.165, 0.6651, 0.0137], ["C", 0.3308, 0.0022, 0.0122], ["C", 0.1633, 0.1665, 0.0126], ["C", 0.3315, 0.4977, 0.0131], ["C", 0.4987, 0.8324, 0.0125], ["C", 0.4989, 0.3312, 0.0118], ["C", 0.667, 0.6635, 0.0134], ["C", 0.8283, 0.9957, 0.0133], ["C", 0.6627, 0.1615, 0.0129], ["C", 0.8309, 0.4957, 0.0126], ["C", 0.9988, 0.833, 0.0135], ["C", 0.9977, 0.3324, 0.0146], ["Si", 0.1665, 0.6663, 0.0527], ["Si", 0.3335, 0.0014, 0.0521], ["Si", 0.1667, 0.1671, 0.0522], ["Si", 0.3331, 0.4996, 0.0524], ["Si", 0.5005, 0.834, 0.0522], ["Si", 0.5006, 0.3331, 0.0517], ["Si", 0.6671, 0.6664, 0.0525], ["Si", 0.8324, 0.9996, 0.0525], ["Si", 0.6661, 0.1663, 0.0522], ["Si", 0.8327, 0.4989, 0.0521], ["Si", 0.0001, 0.8336, 0.0526], ["Si", 0.0001, 0.3337, 0.053], ["C", 0.1667, 0.5, 0.0657], ["C", 0.3333, 0.8333, 0.0657], ["C", 0.1667, 1.0, 0.0657], ["C", 0.3333, 0.3333, 0.0657], ["C", 0.5, 0.6667, 0.0657], ["C", 0.5, 0.1667, 0.0657], ["C", 0.6667, 0.5, 0.0657], ["C", 0.8333, 0.8333, 0.0657], ["C", 0.6667, 1.0, 0.0657], ["C", 0.8333, 0.3333, 0.0657], ["C", 0.0, 0.6667, 0.0657], ["C", 0.0, 0.1667, 0.0657], ["Si", 0.1667, 0.5, 0.1053], ["Si", 0.3333, 0.8333, 0.1053], ["Si", 0.1667, 1.0, 0.1053], ["Si", 0.3333, 0.3333, 0.1053], ["Si", 0.5, 0.6667, 0.1053], ["Si", 0.5, 0.1667, 0.1053], ["Si", 0.6667, 0.5, 0.1053], ["Si", 0.8333, 0.8333, 0.1053], ["Si", 0.6667, 1.0, 0.1053], ["Si", 0.8333, 0.3333, 0.1053], ["Si", 0.0, 0.6667, 0.1053], ["Si", 0.0, 0.1667, 0.1053], ["C", 0.1667, 0.6667, 0.1185], ["C", 0.3333, 0.0, 0.1185], ["C", 0.1667, 0.1667, 0.1185], ["C", 0.3333, 0.5, 0.1185], ["C", 0.5, 0.8333, 0.1185], ["C", 0.5, 0.3333, 0.1185], ["C", 0.6667, 0.6667, 0.1185], ["C", 0.8333, 0.0, 0.1185], ["C", 0.6667, 0.1667, 0.1185], ["C", 0.8333, 0.5, 0.1185], ["C", 0.0, 0.8333, 0.1185], ["C", 0.0, 0.3333, 0.1185], ["Si", 0.1667, 0.6667, 0.158], ["Si", 0.3333, 0.0, 0.158], ["Si", 0.1667, 0.1667, 0.158], ["Si", 0.3333, 0.5, 0.158], ["Si", 0.5, 0.8333, 0.158], ["Si", 0.5, 0.3333, 0.158], ["Si", 0.6667, 0.6667, 0.158], ["Si", 0.8333, 0.0, 0.158], ["Si", 0.6667, 0.1667, 0.158], ["Si", 0.8333, 0.5, 0.158], ["Si", 0.0, 0.8333, 0.158], ["Si", 0.0, 0.3333, 0.158], ["C", 1.0, 0.5, 0.171], ["C", 0.1667, 0.8333, 0.171], ["C", 0.0, 0.0, 0.171], ["C", 0.1667, 0.3333, 0.171], ["C", 0.3333, 0.6667, 0.171], ["C", 0.3333, 0.1667, 0.171], ["C", 0.5, 0.5, 0.171], ["C", 0.6667, 0.8333, 0.171], ["C", 0.5, 1.0, 0.171], ["C", 0.6667, 0.3333, 0.171], ["C", 0.8333, 0.6667, 0.171], ["C", 0.8333, 0.1667, 0.171], ["Si", 1.0, 0.5, 0.2106], ["Si", 0.1667, 0.8333, 0.2106], ["Si", 0.0, 0.0, 0.2106], ["Si", 0.1667, 0.3333, 0.2106], ["Si", 0.3333, 0.6667, 0.2106], ["Si", 0.3333, 0.1667, 0.2106], ["Si", 0.5, 0.5, 0.2106], ["Si", 0.6667, 0.8333, 0.2106], ["Si", 0.5, 1.0, 0.2106], ["Si", 0.6667, 0.3333, 0.2106], ["Si", 0.8333, 0.6667, 0.2106], ["Si", 0.8333, 0.1667, 0.2106], ["C", 0.1667, 0.6667, 0.2238], ["C", 0.3333, 0.0, 0.2238], ["C", 0.1667, 0.1667, 0.2238], ["C", 0.3333, 0.5, 0.2238], ["C", 0.5, 0.8333, 0.2238], ["C", 0.5, 0.3333, 0.2238], ["C", 0.6667, 0.6667, 0.2238], ["C", 0.8333, 0.0, 0.2238], ["C", 0.6667, 0.1667, 0.2238], ["C", 0.8333, 0.5, 0.2238], ["C", 0.0, 0.8333, 0.2238], ["C", 0.0, 0.3333, 0.2238], ["H", 0.1667, 0.6667, 0.2462], ["H", 0.3333, 0.0, 0.2462], ["H", 0.1667, 0.1667, 0.2462], ["H", 0.3333, 0.5, 0.2462], ["H", 0.5, 0.8333, 0.2462], ["H", 0.5, 0.3333, 0.2462], ["H", 0.6667, 0.6667, 0.2462], ["H", 0.8333, 0.0, 0.2462], ["H", 0.6667, 0.1667, 0.2462], ["H", 0.8333, 0.5, 0.2462], ["H", 0.0, 0.8333, 0.2462], ["H", 0.0, 0.3333, 0.2462], ["O", 0.7663, 0.0506, 0.74], ["Ge", 0.1507, 0.3381, 0.7053], ["Ge", 0.8488, 0.808, 0.7225], ["Ge", 0.935, 0.0086, 0.932], ["O", 0.1789, 0.8382, 0.8259], ["O", 0.456, 0.6583, 0.7481], ["O", 0.9384, 0.5968, 0.913], ["O", 0.8936, 0.837, 0.7574], ["O", 0.6635, 0.2063, 0.648], ["O", 0.6939, 0.6194, 0.9204], ["Ge", 0.8395, 0.851, 0.6231], ["Ge", 0.318, 0.644, 0.9304], ["Ge", 0.3485, 0.1334, 0.8702], ["O", 0.3701, 0.9783, 0.8716], ["O", 0.6514, 0.1827, 0.7029], ["O", 0.9469, 0.903, 0.8125], ["O", 0.3796, 0.7428, 0.8398], ["O", 0.2487, 0.8815, 0.7098], ["O", 0.6812, 0.8352, 0.6075], ["Dy", 0.4416, 0.6549, 0.7028], ["O", 0.2812, 0.7217, 0.7857], ["O", 0.3309, 0.8048, 0.9191], ["O", 0.4499, 0.0175, 0.8107], ["O", 0.4745, 0.6552, 0.918], ["O", 0.8465, 0.6641, 0.9668], ["Ge", 0.4975, 0.5791, 0.7747], ["O", 0.9524, 0.9858, 0.7102], ["O", 0.1136, 0.9473, 0.6638], ["O", 0.4902, 0.017, 0.7474], ["O", 0.3355, 0.6727, 0.9668], ["O", 0.8241, 0.1666, 0.6057], ["Ge", 0.3292, 0.0076, 0.7371], ["O", 0.325, 0.6886, 0.609], ["O", 0.4988, 0.5042, 0.9658], ["O", 0.5162, 0.5019, 0.6072], ["Ge", 0.8728, 0.6929, 0.931], ["O", 0.9872, 0.9949, 0.9667], ["O", 0.8348, 0.4723, 0.8577], ["Ge", 0.9635, 0.6227, 0.8771], ["O", 0.8425, 0.6978, 0.6083], ["O", 0.9072, 0.3019, 0.9186], ["O", 0.6723, 0.3308, 0.6064], ["O", 0.3849, 0.0115, 0.6507], ["O", 0.3675, 0.2493, 0.8983], ["O", 0.8484, 0.1769, 0.9673], ["Ge", 0.0132, 0.0259, 0.6761], ["Ge", 0.2809, 0.8108, 0.8556], ["Dy", 0.906, 0.4381, 0.8055], ["O", 0.6171, 0.4173, 0.7118], ["O", 0.658, 0.6859, 0.7938], ["Dy", 0.1728, 0.4935, 0.644], ["O", 0.4975, 0.2563, 0.8483], ["O", 0.0927, 0.2649, 0.7394], ["O", 0.4715, 0.3171, 0.6543], ["O", 0.9335, 0.3062, 0.708], ["O", 0.1499, 0.3382, 0.966], ["O", 0.6711, 0.6932, 0.7102], ["Ge", 0.2974, 0.886, 0.7937], ["O", 0.1423, 0.665, 0.8731], ["Ge", 0.542, 0.2125, 0.8058], ["O", 0.8532, 0.9224, 0.6562], ["Ge", 0.6788, 0.2944, 0.861], ["Ge", 0.6134, 0.0243, 0.721], ["O", 0.3465, 0.4071, 0.7106], ["Ge", 0.5884, 0.6525, 0.9431], ["O", 0.1803, 0.8441, 0.6064], ["O", 0.1721, 0.3588, 0.6091], ["O", 0.172, 0.4895, 0.9198], ["O", 0.8849, 0.3205, 0.769], ["O", 0.1642, 0.8265, 0.9668], ["O", 0.1016, 0.162, 0.9215], ["Ge", 0.8044, 0.3046, 0.6835], ["Ge", 0.2375, 0.8983, 0.6743], ["O", 0.666, 0.3046, 0.9638], ["Ge", 0.9121, 0.2308, 0.7425], ["Ge", 0.035, 0.3764, 0.944], ["Ge", 0.3301, 0.8526, 0.624], ["O", 0.4895, 0.416, 0.7634], ["O", 0.4791, 0.9945, 0.964], ["Ge", 0.819, 0.3052, 0.6247], ["O", 0.9085, 0.7014, 0.705], ["O", 0.3425, 0.1663, 0.7257], ["Ge", 0.7397, 0.5652, 0.6906], ["O", 0.9749, 0.4736, 0.6085], ["O", 0.8931, 0.6248, 0.7966], ["O", 0.1797, 0.0713, 0.8528], ["O", 0.9632, 0.8689, 0.9191], ["O", 0.6829, 0.6082, 0.6581], ["O", 0.7097, 0.2462, 0.8271], ["O", 0.236, 0.7505, 0.6555], ["Ge", 0.3115, 0.9092, 0.9444], ["O", 0.2245, 0.9455, 0.7679], ["O", 0.9525, 0.7706, 0.8637], ["Ge", 0.5117, 0.4918, 0.6437], ["Ge", 0.2816, 0.6076, 0.8133], ["O", 0.1072, 0.4929, 0.8227], ["Ge", 0.0553, 0.901, 0.8388], ["Ge", 0.4996, 0.1956, 0.6345], ["O", 0.6386, 0.2098, 0.8919], ["Ge", 0.8423, 0.7504, 0.7896], ["O", 0.8202, 0.4695, 0.6753], ["O", 0.5289, 0.882, 0.6988], ["O", 0.6617, 0.8073, 0.9654], ["O", 0.1934, 0.5061, 0.6911], ["O", 0.0089, 0.4957, 0.9664], ["O", 0.7789, 0.9986, 0.9215], ["Dy", 0.698, 0.153, 0.9319], ["O", 0.1107, 0.2157, 0.676], ["O", 0.4917, 0.9884, 0.6065], ["O", 0.9926, 0.9959, 0.6068], ["O", 0.3733, 0.5212, 0.8028], ["Ge", 0.2623, 0.1638, 0.9288], ["O", 0.9279, 0.3238, 0.6545], ["O", 0.2678, 0.0059, 0.9217], ["Ge", 0.454, 0.3545, 0.7288], ["O", 0.3992, 0.5507, 0.6562], ["O", 0.3706, 0.1664, 0.6074], ["O", 0.3268, 0.1866, 0.9637]]}, "definitions": "The barrier for holes is the channel's valence edge less the insulator's, and that for electrons is the insulator's conduction edge less the channel's. By our own rule, the glass's valence edge passes over one filled level for every 20 anions, which in oxides usually puts it 0.2 to 0.7 eV under the highest, and with nitrogen can put it further. Its conduction edge passes over up to as many empty levels that are spread over fewer than ten atoms.", "run_times": ["r²SCAN and HSE06 on the channel's crystal in our DFT code (8 atoms): 8 s on 16 vCPUs (Intel Xeon).", "melt, quench and vibrations of the glass with PET-MAD, 6 runs (112 atoms): 1,043 to 1,981 s each on 4 vCPUs (AMD EPYC, Intel Xeon).", "r²SCAN relaxation of the glass in our DFT code, 6 runs (112 atoms): 235 to 755 s each on 16 vCPUs (Intel Xeon).", "levels of the glass in our DFT code, once with HSE06 and twice with dielectric-dependent PBE0, 6 runs (112 atoms): 383 to 974 s each on 16 vCPUs (AMD EPYC, Intel Xeon).", "melt and quench of the insulator on the channel with PET-MAD, 10 runs (286 atoms): 770 to 3,437 s each on 16 vCPUs (AMD EPYC, Intel Xeon).", "r²SCAN relaxation of the stack in our DFT code, 10 runs (382 atoms): 250 to 632 s each on 16 vCPUs (AMD EPYC, Intel Xeon)."]}